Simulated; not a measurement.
{"formula": "ZnTe", "space_group": "P-3m1", "property": "effective masses", "method": {"name": "r²SCAN+rVV10 without spin–orbit coupling or phonons, as the bare bands' conductivity masses, averaged over each edge's carriers at 300 K", "program": "The DFT code and BoltzTraP2 26.3.1", "known_error": "In our tests against HSE06 with spin–orbit coupling, r²SCAN's mean masses were 8% off for the electrons of 12 semiconductors and 13% off for the holes of nine, which were mostly too light."}, "notes": ["A carrier's mass is the harmonic mean over directions.", "The distance to the next band is the least at one k-point, among the states within 0.1 eV of the edge.", "Spin–orbit coupling on its heavy atoms can change the masses markedly.", "Spin–orbit coupling splits a degenerate valence top, and can make the holes' density-of-states mass lighter.", "The remaining notes are on the crystal's structure and ground state.", "The gap in r²SCAN+rVV10 is typically 20 to 30% too narrow, by our tests.", "With spin–orbit coupling a gap in r²SCAN+rVV10 is usually too narrow, so it needn't be nearer the real one than the gap without."], "values": {"electron_mass_mₑ": 0.17, "electron_masses_by_direction_mₑ": {"in the ab plane": 0.12, "along c": 3.4}, "electron_density_of_states_mass_mₑ": 0.39, "effective_density_of_conduction_states_at_300_K_per_cm3": 6.1e+18, "conduction_bottom_at": "Γ", "distance_to_the_next_conduction_band_eV": 1.13, "hole_mass_mₑ": 0.79, "hole_masses_by_direction_mₑ": {"in the ab plane": 0.62, "along c": 1.8}, "hole_density_of_states_mass_mₑ": 1.4, "effective_density_of_valence_states_at_300_K_per_cm3": 4e+19, "valence_top_at": "Γ", "distance_to_the_next_valence_band_eV": 0.0}, "measured": ["Measured on ZnTe (F-43m): electron mass 0.13 m_e.", "Measured on ZnTe (F-43m): electron mass 0.124 m_e (conduction band edge).", "Measured on ZnTe (cubic (Td), F-43m): electron mass 0.12 m_e (single crystal).", "Measured on ZnTe (phase not stated): electron mass 0.124 m_e (1.5 K, polaron mass).", "Measured on ZnTe (F-43m): electron mass 0.12 m_e (weighted average over directions).", "Measured on ZnTe (cubic, F-43m): electron mass 0.122 m_e.", "Measured on ZnTe (F-43m): electron mass 0.12 m_e (average weighted mass).", "Measured on ZnTe (phase not stated): hole mass 0.6 m_e (directional geometric average mass).", "Measured on ZnTe (phase not stated): hole mass 0.6 m_e (300 K, zincblende and wurtzite not distinguished).", "Measured on ZnTe (zincblende, F-43m): hole mass 0.65 m_e.", "Measured on ZnTe (zincblende, F-43m): hole mass 0.68 m_e (300 K).", "Measured on ZnTe (zincblende, F-43m): hole mass 0.6 m_e.", "Measured on ZnTe (F-43m): hole mass 0.68 m_e.", "Measured on ZnTe (zincblende, F-43m): hole mass 0.65 m_e (300 K)."], "structure": {"cell": {"a": 4.269, "c": 7.158}, "sites": [["Zn", "2d", "1/3", "2/3", 0.1275], ["Te", "2d", "1/3", "2/3", 0.7391]], "relaxed_in": "r²SCAN+rVV10", "starting_structure": "a calculated one from the Alexandria database"}, "ground_state": {"method": "r²SCAN+rVV10", "program": "dft", "energy_above_hull_meV_per_atom": 106, "magnetic_order": "none"}, "notes_on_the_results": {"notes": ["Two bands meet at the valence top, to within 5 meV.", "The remaining notes are on the crystal's structure and ground state.", "The crystal lies 106 meV per atom above another structure of this formula, a measured one (COD 1540181) in space group F-43m."]}, "run_times": {"this_property": ["r²SCAN+rVV10 single point with band energies, 7 runs (4 atoms, 108 k-points): from 5 s (bands at 1 k-point) to 10 s (bands at 320 k-points) on 4 vCPUs, summing to 51 s.", "BoltzTraP2, band interpolation and Boltzmann transport (4 atoms, 4 bands, 482 irreducible k-points): 39 s on 4 vCPUs (AMD EPYC).", "Together these used 6.0 vCPU-minutes."]}}